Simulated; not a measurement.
{"formula": "PbS", "space_group": "Fm-3m", "property": "the electronic and static permittivities, Born charges and optical vibrations at Γ", "method": {"name": "the dielectric response, starting from the crystal as relaxed in B3LYP", "program": "our DFT code", "run_in": "B3LYP", "by_quantity": ["birefringence: B3LYP, of the electrons alone, at long wavelengths; in size", "refractive index: B3LYP, of the electrons alone, at long wavelengths"], "in_general": "Perturbation theory gives the electronic permittivity and, except in most magnets, the Born charges. Where it can't take the ground state's functional, another stands in. Harmonic vibrations give the ions' part. Against measurements, r²SCAN's electronic permittivity was typically 5% off (HSE06's 2%), at worst 31% high or 66% low, and the top frequency 3%. Across 120 crystals, r²SCAN's static permittivity was typically 4% off below 20, and 21% above. Our DFT code gives the electrons' response and force constants. A repeat uses VASP. Our own scripts take slopes where runs give only forces or Berry phases, impose symmetry and sum rules, find the modes, and apply Gonze and Lee's formulas."}, "caution": "Some of these results are doubtful; see the notes after them.", "values": {"electronic_permittivity": 11.83, "static_permittivity": null, "refractive_index": 3.439, "birefringence": 0, "lowest_optical_vibration_at_Γ_in_cm⁻¹": -55, "highest_vibration_at_Γ_without_the_longitudinal_shift_in_cm⁻¹": -55, "highest_vibration_at_Γ_with_the_longitudinal_shift_in_cm⁻¹": 223}, "structure": {"cell": {"a": 6.076}, "sites": [["Pb", "4a", 0, 0, 0], ["S", "4b", 0.5, 0.5, 0.5]], "relaxed_in": "B3LYP", "starting_structure": "a measured one from the Crystallography Open Database"}, "notes_on_the_results": {"notes": ["Our DFT code calculated the response to a field and the vibrations at Γ by perturbation theory in B3LYP, for the relaxed crystal. The field's k-mesh was a little too coarse. So the response is corrected by two thirds of the change that r²SCAN shows from that mesh to a converged one, since HSE06's electronic permittivity changed by about that share in our tests. Uncorrected, its mean is 11.72.", "Electronic permittivity ε∞, with the ions held: 11.83. Well below the gap and above the vibrations, the mean gives a refractive index of 3.439.", "Born charges in e, as means over directions: Pb +4.44, S −4.44.", "The static permittivity is too unsure to count as a result. A vibration at Γ is imaginary, at 55i cm⁻¹, so in B3LYP the crystal would distort, unless zero-point motion or heat holds it. The ions' response holds only at a minimum. Moving the atoms along the vibration at 55i cm⁻¹ would lower the space group to I4mm, R3m or Imm2, or further, depending on how its components are combined. From the electrons and the real vibrations alone, the static permittivity would be 11.8.", "Optical vibrations at Γ, without the longitudinal shift, in cm⁻¹: 55i* (×3). Those marked * are infrared-active. With the field that a long polar wave brings, the highest frequency in any direction is 223 cm⁻¹."], "on_the_method": {"caveats": ["Our DFT code calculated the response to a field and the vibrations at Γ by perturbation theory in B3LYP, for the relaxed crystal. The field's k-mesh was a little too coarse. So the response is corrected by two thirds of the change that r²SCAN shows from that mesh to a converged one, since HSE06's electronic permittivity changed by about that share in our tests.", "The static permittivity is too unsure to count as a result. A vibration at Γ is imaginary, at 55i cm⁻¹, so in B3LYP the crystal would distort, unless zero-point motion or heat holds it."]}}, "run_times": {"this_calculation": ["Our DFT code, B3LYP DFPT Γ-point phonons with their ground state (2 atoms, 7×7×7 k-mesh): 27 s on 16 vCPUs (Intel Xeon).", "Our DFT code, B3LYP single point (2 atoms, 5×5×5 k-mesh): 14 s on 16 vCPUs (Intel Xeon).", "Our DFT code, B3LYP DFPT permittivity and Born charges with their ground state, 2 runs (2 atoms): 9 s (5×5×5 k-mesh) and 73 s (8×8×8 k-mesh) on 16 vCPUs (Intel Xeon).", "Our DFT code, r²SCAN DFPT permittivity and Born charges with their ground state, 2 runs (2 atoms): 7 s (8×8×8 k-mesh) and 17 s (7×7×7 k-mesh, 8×8×8 k-mesh for the field's response in a reduced basis, 12×12×12 k-mesh for the sum of the electric susceptibility) on 4 vCPUs (AMD EPYC).", "Together these used 34 vCPU-minutes."]}}